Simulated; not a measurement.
{"formula": "LaTiO3", "space_group": "Pm-3m", "property": "a calculation that gave no result", "of": {"calculation": "a core-hole calculation", "settings": {"element": "Ti", "functional": "hse06"}}, "method": {"name": "a core-hole calculation in HSE06, for the crystal as relaxed in r²SCAN+U (U = 1.4 eV on Ti)", "program": "dft"}, "notes": ["The remaining notes are on the crystal's structure and ground state.", "A real form can lie above another if it is made at high pressure or temperature. DFT can also misrank two forms, as r²SCAN puts rutile above anatase, and hcp Co above bcc.", "r²SCAN+U can choose the wrong magnetic order, or give one to a crystal that really has none.", "A U can give moments to a compound with one d electron that really has none, as it does the metal SrVO₃, and VO₂, whose ions really pair."], "caution": "The crystal's structure or ground state is in some doubt; see the notes after the results.", "structure": {"cell": {"a": 3.946}, "sites": [["La", "1a", 0, 0, 0], ["Ti", "1b", 0.5, 0.5, 0.5], ["O", "3c", 0, 0.5, 0.5]], "relaxed_in": "r²SCAN+U (U = 1.4 eV on Ti)", "starting_structure": "a calculated one from the Materials Project"}, "ground_state": {"method": "r²SCAN+U", "program": "dft", "energy_above_hull_meV_per_atom": 107, "magnetic_order": "ferromagnetic", "kind_of_order_is_decided_in_this_method": false}, "notes_on_the_results": {"notes": ["The DFT code gave no binding energy, since with the hole the supercell's moments or occupations changed by more than it allows for a hole.", "The remaining notes are on the crystal's structure and ground state.", "The crystal lies 107 meV per atom above another structure of this formula, a measured one (COD 1532652) in space group Pnma.", "The magnetic order is undecided, since the lowest states are too close to rank with confidence.", "The crystal comes out as a metal with its U, which suits insulators: a U favours moments, and an order of charges or orbitals that would open a gap can be missed."]}, "run_times": {"this_calculation": ["HSE06 single point, 2 runs (5 atoms, 432 k-points, spin-polarised): 40 to 58 s each on 16 vCPUs.", "HSE06 ΔSCF core-level binding energy from a ground state and a core-hole run, with its final state rejected (40 atoms, 54 k-points, spin-polarised): 44 min on 16 vCPUs (AMD EPYC).", "Together these used 12 vCPU-hours."]}}